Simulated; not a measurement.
{"formula": "PrPS", "space_group": "Pnma", "property": "band gap", "method": {"name": "HSE06, without phonons or spin–orbit coupling", "program": "our DFT code", "known_error": "In our tests on six semiconductors with 4f electrons in the core, HSE06's gap was narrower than the measured one, mostly an edge of absorption, by 0.35 eV on average and by up to 0.6."}, "notes": ["HSE06's band edges were sought on its k-mesh, at points where the ground state's bands lie at or near their edges, and where its own levels pointed to a narrower gap. So a place that symmetry doesn't fix is usually taken from those bands, and is only rough.", "Real 4f levels can lie within the gap, and absorb light below it.", "Coordinates of k are in the reciprocal axes of the conventional cell.", "The remaining notes are on the crystal's structure and ground state.", "Pr is calculated as trivalent, with its 4f electrons held in the core, so their moment and levels are left out. Its PAW file is pslibrary's, regenerated with an added f projector that was set by agreement with VASP."], "caution": "The crystal's structure or ground state is in some doubt; see the notes after the results.", "values": {"band_gap_eV": 0.72, "gap_type": "indirect", "valence_top_at": "near k = (0.4, 0, 0)", "conduction_bottom_at": "Γ", "least_direct_gap_eV": 1.24, "least_direct_gap_at": "near k = (0.48, 0, 0)"}, "structure": {"cell": {"a": 5.638, "b": 5.562, "c": 17.316}, "sites": [["Pr", "4c", 0.0175, 0.25, 0.1372], ["Pr", "4c", 0.4828, 0.25, 0.8517], ["P", "8d", 0.1926, 0.0467, 0.5028], ["S", "4c", 0.016, 0.25, 0.3105], ["S", "4c", 0.487, 0.25, 0.6822]], "relaxed_in": "r²SCAN", "starting_structure": "a calculated one from the Materials Project"}, "ground_state": {"method": "r²SCAN", "program": "our DFT code", "energy_above_hull_meV_per_atom": 0, "band_gap_eV": 0.45, "magnetic_order_without_4f_moments": "none"}, "notes_on_the_results": {"notes": ["The remaining notes are on the crystal's structure and ground state.", "Learned potentials relaxed some other structures of this formula and put them higher, and DFT didn't calculate them, so one may still be lower."]}, "run_times": {"this_property": ["Our DFT code, HSE06 single point with band energies (24 atoms, 36 k-points, bands at 6 k-points): 8.8 min on 32 vCPUs (AMD EPYC)."]}}